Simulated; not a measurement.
{"material": "amorphous SiO₂/largely crystalline HfO₂ with an oxide layer of 50% Nb and 50% Sc, at 10.9×10¹⁴ cations/cm²", "family": "thinner and thicker dipole layers between amorphous silica and largely crystalline hafnia", "design": {"dopant": "Nb", "codopant": "Sc", "share": 50, "cations": 12}, "added_cations_1e14_per_cm2": {"Nb": 5.44, "Sc": 5.44}, "method": "Learned potentials made this structure. NEP89 quenched the two films, and PET-MAD relaxed them, and then, with every mass set to 25 u, melted the middle of the stack at 5000 K, held it at 3200 K for 4.5 ps, cooled it to 1400 K in 9 ps and then to 100 K, and relaxed it. r²SCAN at 500 eV (PAW, Γ point, dipole correction) then relaxed it for up to 12 steps, towards 0.12 eV/Å. Atoms tagged 0 stayed where the potentials put them, and those tagged 2 moved as one body. The undoped stacks' and crystalline oxides' values were calculated beforehand in the DFT code, with the same PAW files. A threshold shift is the vacuum step of a blank, which is the same stack with a layer of HfO₂, less this stack's. The blank's layer has as many cations as this one. What HSE06 adds to the blank is taken from a blank with eight. No cell was tested for whether bonds still join the silica to the hafnia.", "check_against_measurements": "At this dose the method failed its check. With La, Al and Y, mean shifts from the blank were 0.37 V off, where predicting no shift gives 0.29, though the three came out in the measured order. From the stack with no layer, which wasn't the check's zero, they were 0.20 V off. The measured values were interpolated or scaled from other doses, and the other elements and quantities are unchecked at this one. No measured shift was compared for Nb. Measured with Sc alone, in other stacks: −0.05 V for a whole film of its oxide, with fixed charge taken out (Adachi et al., ECS Transactions 11(4), 157, 2007).", "limits": "There is no silicon channel, gate metal or fixed charge, and the layer was put at the interface by hand. The potentials have no explicit long-range electrostatics. PET-MAD's energies favour large dipoles more than r²SCAN's do, so it probably exaggerates differences between layers. The slab's free faces can set its gap. The melt's height is fixed by an assumed volume for each oxide, which the added thickness mostly repeats.", "note": "This is one small glass. Its step scatters from glass to glass by 0.6 to 1.2 V, depending on the layer, so only the mean of many is a prediction. A state's shares are as the DFT code divides it among the atoms, and another division would give other shares.", "zero_of_the_shifts": "The blank only adds HfO₂ to HfO₂, which should shift nothing, yet its vacuum step lies 0.41 ± 0.05 V from that of the stack with no layer, for an unknown cause. So the zero of these shifts is unsure by about that much, and those from the blank were mostly more negative than the measured ones. This layer's mean shift is negative from the blank and positive from the stack with no layer, so the calculation doesn't show which way it moves a threshold.", "threshold_shift_of_all_cells_V": {"mean": -0.199, "standard_error": 0.065, "cells": 128, "mean_from_the_stack_with_no_layer": 0.211}, "r2SCAN": {"vacuum_step_hafnia_less_silica_eV": 0.453, "slab_gap_eV": 2.865, "highest_filled_state_shares": {"O": 0.95, "Si": 0.0, "Hf": 0.05, "Sc": 0.0, "Nb": 0.0}, "lowest_empty_state_shares": {"O": 0.33, "Si": 0.01, "Hf": 0.03, "Sc": 0.03, "Nb": 0.6}, "threshold_shift_V": -1.792, "largest_force_left_eV_per_angstrom": 0.06, "dopants": {"Nb": {"effective_coordination_number": 4.52, "oxygen_bond_angstrom": 1.913, "share_of_its_oxygens_on_Si": 0.15, "share_of_its_oxygens_on_Hf": 0.54}, "Sc": {"effective_coordination_number": 4.75, "oxygen_bond_angstrom": 2.064, "share_of_its_oxygens_on_Si": 0.54, "share_of_its_oxygens_on_Hf": 0.39}}, "Si_O_Si_bridges": 40, "oxygens_on_one_Si": 16, "O_O_bonds": 0}, "structure_from_the_learned_potentials": {"cell_angstrom": [10.5, 10.5, 31.0], "elements": "O O O O O O O O O O Si O O Si O Si O Si Si Si O O Si O Si Si O O O O O O O O O Si Si Si Si O O O O Si Si Si Si O O O O O O Si O Si Si Si O Si Si O O O Si O O O O O O O Hf O O Hf O O O Hf Hf O Hf O Hf Hf Hf Hf O Hf O O Hf O O O Hf Hf Hf O O O O O O O O O O O O Hf Hf O Hf Hf O O O Hf O O Hf O O O O O Hf O O O O O O Hf O O Hf O O O O Hf Sc O O Nb O Sc Nb Sc O Sc Nb Sc O O O O O O O O O O O O O O Nb O Nb O O O O Sc Nb O", "tags": "000000101001100110010111001110000001011111110011010100101011101010111111111211222211112211212122112222211112221211221211111121212122122122112222111111111111111111111111111111111111", "positions_angstrom": [[5.554, 1.892, 6.434], [6.562, 4.452, 5.926], [10.26, 9.547, 7.872], [0.335, 1.472, 8.99], [4.855, 10.169, 7.799], [3.696, 0.195, 5.458], [9.538, 4.941, 13.044], [0.95, 10.071, 5.545], [1.225, 7.46, 10.1], [6.982, 8.707, 7.9], [5.445, 3.518, 6.728], [2.742, 8.676, 12.052], [8.709, 9.377, 18.344], [2.313, 3.588, 6.362], [0.058, 5.784, 8.137], [4.206, 6.395, 9.729], [4.544, 2.636, 14.323], [0.138, 5.9, 6.523], [1.889, 1.726, 8.594], [2.373, 6.654, 16.736], [4.656, 7.613, 8.704], [2.813, 5.748, 9.079], [10.046, 9.292, 13.577], [7.798, 3.758, 10.045], [2.177, 0.62, 5.918], [10.296, 10.442, 9.2], [6.822, 6.769, 12.649], [0.744, 1.881, 12.043], [6.592, 3.693, 12.338], [8.821, 9.131, 5.841], [3.919, 3.954, 6.27], [5.776, 3.847, 8.318], [0.394, 7.495, 6.173], [2.238, 0.575, 7.526], [6.264, 9.827, 5.658], [9.954, 1.705, 12.966], [7.304, 8.705, 6.286], [2.328, 1.922, 11.626], [1.176, 5.987, 9.4], [9.117, 6.776, 11.299], [8.786, 10.456, 9.79], [5.59, 10.157, 12.713], [3.959, 6.513, 11.324], [3.409, 3.611, 13.754], [7.601, 5.665, 6.368], [6.919, 4.729, 9.122], [7.404, 10.238, 10.646], [1.799, 6.597, 15.19], [7.612, 5.646, 7.991], [5.753, 5.585, 10.005], [9.173, 5.46, 5.922], [8.777, 2.535, 12.2], [2.057, 3.175, 7.909], [10.387, 9.056, 6.329], [1.068, 9.945, 10.105], [5.102, 0.3, 6.314], [8.115, 7.637, 12.282], [5.566, 8.991, 8.664], [2.074, 3.402, 14.665], [1.4, 8.732, 11.119], [7.447, 2.762, 11.298], [7.103, 7.134, 5.831], [7.84, 9.099, 11.69], [1.957, 2.213, 5.496], [10.291, 5.774, 11.87], [1.336, 4.87, 6.012], [6.03, 9.598, 10.056], [6.982, 3.018, 15.453], [2.997, 3.298, 12.191], [0.533, 5.057, 10.599], [2.651, 1.806, 10.039], [6.693, 0.533, 16.594], [8.176, 0.816, 17.947], [8.468, 4.647, 21.648], [7.081, 1.403, 19.621], [1.326, 7.252, 24.01], [0.163, 4.651, 16.08], [8.307, 7.18, 21.915], [8.325, 5.887, 25.485], [10.076, 4.587, 25.114], [4.828, 2.003, 24.013], [4.828, 5.884, 25.482], [10.439, 5.416, 21.432], [8.339, 1.938, 21.82], [0.345, 5.124, 18.264], [8.569, 8.356, 20.205], [6.574, 9.836, 25.112], [6.578, 4.591, 25.113], [2.96, 0.755, 12.511], [6.445, 0.664, 21.389], [6.574, 8.364, 23.72], [10.072, 4.113, 19.847], [1.325, 2.002, 24.014], [1.321, 7.016, 21.865], [1.324, 8.692, 25.535], [8.324, 0.634, 25.489], [10.193, 6.203, 14.83], [9.973, 0.567, 21.444], [10.074, 9.838, 25.113], [3.077, 3.113, 23.728], [10.076, 3.114, 23.726], [8.323, 8.693, 25.532], [4.829, 3.444, 25.539], [0.026, 9.281, 20.739], [8.156, 9.955, 21.35], [1.616, 5.853, 19.736], [9.918, 1.32, 19.501], [4.822, 0.634, 25.484], [10.076, 8.363, 23.722], [3.076, 8.365, 23.722], [4.907, 6.737, 21.858], [8.325, 7.252, 24.007], [3.074, 5.896, 21.223], [0.708, 3.115, 17.809], [4.825, 7.252, 24.008], [3.077, 4.587, 25.115], [1.157, 1.67, 21.903], [1.326, 5.883, 25.483], [2.396, 1.649, 19.555], [6.796, 5.871, 21.371], [9.929, 6.871, 19.86], [0.89, 6.47, 12.86], [1.234, 7.994, 19.74], [4.375, 6.354, 19.395], [8.326, 3.444, 25.539], [9.541, 7.446, 16.1], [10.073, 5.835, 23.527], [6.942, 1.29, 10.942], [8.326, 2.001, 24.014], [4.778, 1.89, 21.847], [1.325, 3.441, 25.542], [3.068, 0.586, 23.528], [6.799, 7.365, 19.884], [3.076, 5.836, 23.528], [10.071, 0.585, 23.529], [2.888, 2.604, 21.301], [4.825, 8.692, 25.536], [6.573, 0.586, 23.528], [8.209, 3.252, 20.137], [1.167, 9.724, 18.357], [1.323, 0.633, 25.487], [6.577, 5.836, 23.525], [6.578, 3.114, 23.725], [3.074, 9.839, 25.113], [8.097, 3.763, 13.928], [3.758, 4.113, 20.348], [9.937, 0.917, 16.87], [5.467, 1.866, 15.88], [5.985, 5.266, 17.251], [2.848, 6.912, 13.344], [4.964, 8.186, 19.733], [4.444, 4.628, 18.453], [1.673, 4.314, 21.798], [10.324, 9.047, 16.809], [1.081, 1.127, 18.37], [5.494, 5.478, 12.204], [8.236, 5.253, 15.2], [3.535, 7.729, 16.825], [3.091, 8.268, 20.298], [2.696, 5.186, 17.349], [1.092, 7.217, 17.664], [9.369, 0.246, 13.263], [5.292, 9.075, 18.172], [0.435, 9.38, 14.88], [5.421, 9.572, 20.949], [3.984, 5.149, 13.637], [9.924, 2.495, 14.403], [8.854, 5.526, 17.896], [4.173, 8.174, 14.237], [8.128, 2.975, 17.926], [7.625, 4.579, 16.941], [8.98, 7.995, 13.655], [0.776, 2.742, 15.896], [4.398, 0.122, 15.243], [4.773, 2.698, 17.279], [0.228, 8.939, 12.178], [1.922, 1.41, 16.566], [4.882, 8.901, 16.225], [4.036, 9.931, 13.375], [6.574, 4.388, 19.977]]}, "structure_after_r2SCAN": {"cell_angstrom": [10.5, 10.5, 31.0], "elements": "O O O O O O O O O O Si O O Si O Si O Si Si Si O O Si O Si Si O O O O O O O O O Si Si Si Si O O O O Si Si Si Si O O O O O O Si O Si Si Si O Si Si O O O Si O O O O O O O Hf O O Hf O O O Hf Hf O Hf O Hf Hf Hf Hf O Hf O O Hf O O O Hf Hf Hf O O O O O O O O O O O O Hf Hf O Hf Hf O O O Hf O O Hf O O O O O Hf O O O O O O Hf O O Hf O O O O Hf Sc O O Nb O Sc Nb Sc O Sc Nb Sc O O O O O O O O O O O O O O Nb O Nb O O O O Sc Nb O", "tags": "000000101001100110010111001110000001011111110011010100101011101010111111111211222211112211212122112222211112221211221211111121212122122122112222111111111111111111111111111111111111", "positions_angstrom": [[5.554, 1.892, 6.434], [6.562, 4.452, 5.926], [10.26, 9.547, 7.872], [0.335, 1.472, 8.99], [4.855, 10.169, 7.799], [3.696, 0.195, 5.458], [9.562, 4.946, 12.991], [0.95, 10.071, 5.545], [1.255, 7.461, 10.048], [6.982, 8.707, 7.9], [5.445, 3.518, 6.728], [2.779, 8.675, 11.984], [8.873, 9.316, 18.27], [2.313, 3.588, 6.362], [0.058, 5.784, 8.137], [4.215, 6.386, 9.724], [4.615, 2.605, 14.287], [0.138, 5.9, 6.523], [1.889, 1.726, 8.594], [2.496, 6.615, 16.636], [4.656, 7.613, 8.704], [2.832, 5.73, 9.063], [10.132, 9.282, 13.544], [7.822, 3.759, 10.015], [2.177, 0.62, 5.918], [10.296, 10.442, 9.2], [6.876, 6.78, 12.627], [0.797, 1.929, 12.0], [6.643, 3.71, 12.313], [8.821, 9.131, 5.841], [3.919, 3.954, 6.27], [5.776, 3.847, 8.318], [0.394, 7.495, 6.173], [2.238, 0.575, 7.526], [6.264, 9.827, 5.658], [10.022, 1.722, 12.939], [7.304, 8.705, 6.286], [2.388, 1.92, 11.609], [1.194, 5.98, 9.385], [9.15, 6.799, 11.27], [8.786, 10.461, 9.78], [5.651, 10.209, 12.672], [3.978, 6.491, 11.312], [3.488, 3.592, 13.719], [7.601, 5.665, 6.368], [6.919, 4.729, 9.122], [7.404, 10.252, 10.65], [1.877, 6.589, 15.109], [7.612, 5.646, 7.991], [5.77, 5.592, 9.992], [9.173, 5.46, 5.922], [8.814, 2.502, 12.163], [2.057, 3.175, 7.909], [10.387, 9.056, 6.329], [1.089, 9.943, 10.068], [5.102, 0.3, 6.314], [8.164, 7.659, 12.269], [5.566, 8.991, 8.664], [2.129, 3.403, 14.582], [1.434, 8.727, 11.078], [7.484, 2.77, 11.283], [7.103, 7.134, 5.831], [7.857, 9.119, 11.687], [1.957, 2.213, 5.496], [10.317, 5.784, 11.84], [1.336, 4.87, 6.012], [6.038, 9.6, 10.048], [7.061, 2.976, 15.407], [3.107, 3.281, 12.142], [0.548, 5.053, 10.569], [2.685, 1.787, 10.014], [6.801, 0.478, 16.514], [8.302, 0.743, 17.868], [8.632, 4.509, 21.602], [7.259, 1.292, 19.549], [1.508, 7.124, 23.926], [0.258, 4.647, 16.048], [8.538, 7.032, 21.807], [8.508, 5.758, 25.402], [10.258, 4.459, 25.03], [5.01, 1.875, 23.929], [5.01, 5.756, 25.398], [10.582, 5.332, 21.374], [8.521, 1.811, 21.743], [0.449, 5.121, 18.219], [8.745, 8.254, 20.123], [6.756, 9.708, 25.028], [6.761, 4.462, 25.029], [2.975, 0.733, 12.496], [6.614, 0.551, 21.32], [6.757, 8.235, 23.636], [10.213, 4.058, 19.767], [1.507, 1.873, 23.93], [1.486, 6.91, 21.769], [1.507, 8.564, 25.451], [8.506, 0.506, 25.405], [10.263, 6.187, 14.802], [10.146, 0.456, 21.375], [10.256, 9.71, 25.029], [3.259, 2.985, 23.644], [10.258, 2.985, 23.642], [8.505, 8.565, 25.448], [5.012, 3.315, 25.455], [0.192, 9.177, 20.65], [8.326, 9.833, 21.262], [1.828, 5.784, 19.613], [10.101, 1.247, 19.433], [5.005, 0.506, 25.4], [10.258, 8.235, 23.639], [3.258, 8.236, 23.638], [5.086, 6.626, 21.754], [8.508, 7.123, 23.923], [3.233, 5.784, 21.144], [0.848, 3.088, 17.756], [5.007, 7.124, 23.924], [3.259, 4.459, 25.031], [1.337, 1.548, 21.805], [1.509, 5.754, 25.399], [2.583, 1.585, 19.456], [6.974, 5.755, 21.296], [10.131, 6.774, 19.738], [0.936, 6.475, 12.798], [1.426, 7.922, 19.665], [4.526, 6.26, 19.305], [8.509, 3.316, 25.455], [9.64, 7.43, 16.072], [10.255, 5.706, 23.443], [6.948, 1.313, 10.9], [8.508, 1.873, 23.93], [4.958, 1.777, 21.758], [1.507, 3.313, 25.458], [3.25, 0.457, 23.444], [6.978, 7.256, 19.816], [3.258, 5.708, 23.444], [10.254, 0.457, 23.445], [3.06, 2.502, 21.242], [5.008, 8.564, 25.452], [6.755, 0.458, 23.444], [8.385, 3.147, 20.081], [1.341, 9.695, 18.284], [1.505, 0.505, 25.403], [6.76, 5.707, 23.441], [6.761, 2.986, 23.641], [3.256, 9.711, 25.029], [8.16, 3.74, 13.911], [3.918, 4.008, 20.273], [10.071, 0.855, 16.798], [5.556, 1.81, 15.834], [6.063, 5.176, 17.176], [2.896, 6.91, 13.294], [5.139, 8.073, 19.676], [4.504, 4.551, 18.361], [1.818, 4.216, 21.702], [10.465, 9.022, 16.776], [1.243, 1.096, 18.305], [5.54, 5.484, 12.201], [8.335, 5.208, 15.188], [3.679, 7.669, 16.708], [3.274, 8.193, 20.228], [2.821, 5.137, 17.205], [1.243, 7.195, 17.576], [9.474, 0.25, 13.251], [5.474, 8.969, 18.102], [0.571, 9.321, 14.81], [5.606, 9.452, 20.891], [4.054, 5.134, 13.61], [9.984, 2.522, 14.364], [8.929, 5.487, 17.86], [4.264, 8.163, 14.122], [8.285, 2.891, 17.857], [7.719, 4.511, 16.928], [9.024, 8.02, 13.639], [0.871, 2.736, 15.863], [4.488, 0.084, 15.207], [4.867, 2.598, 17.252], [0.247, 8.921, 12.117], [2.044, 1.408, 16.472], [5.024, 8.868, 16.185], [4.106, 9.934, 13.346], [6.761, 4.289, 19.9]]}, "run_times": ["melt and quench of 2 cells with the learned potential PET-MAD, 64 runs (180 atoms): 2,268 to 5,567 s each on 4 vCPUs (AMD EPYC, Intel Xeon).", "r²SCAN relaxation, 128 runs (180 atoms): 93 to 1,139 s each on 16 vCPUs (AMD EPYC, Intel Xeon).", "HSE06 single point, 4 runs (180 atoms): 490 to 1,133 s each on 16 vCPUs (AMD EPYC, Intel Xeon)."]}